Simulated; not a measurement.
{"formula": "Ti6Fe5", "space_group": "Immm", "property": "plasma frequency and Fermi velocity", "method": {"name": "r²SCAN", "program": "The DFT code and BoltzTraP2 26.3.1", "known_error": "In our tests on 28 metals, its plasma frequencies missed the measured ones by 13% in the median and were mostly too high, most of all in the magnets Fe and FeSn, at 1.7 and 2.6 times the measured."}, "notes": ["BoltzTraP2 interpolated the bands from 578 irreducible k-points. The sums over the Fermi surface are at 300 K, without spin–orbit coupling. The plasma frequency is Drude's, unscreened. All electrons are taken to have one mean free path λ, which isn't calculated. Correlations that make electrons heavier are left out.", "The remaining notes are on the crystal's structure and ground state.", "r²SCAN puts the magnetic metals Cr, Fe and Co too low in energy beside many of their compounds, so one that has been made can seem unstable, most of all where that element is among its competing phases."], "values": {"plasma_frequency_eV": 4.25, "rms_fermi_velocity_1e5_m_per_s": 4.93, "resistivity_times_mean_free_path_1e-16_ohm_m2": 13.8, "lowest_plasma_frequency_eV": 3.99, "highest_plasma_frequency_eV": 4.64, "resistivity_times_mean_free_path_along_best_axis_1e-16_ohm_m2": 11.0, "resistivity_times_mean_free_path_along_worst_axis_1e-16_ohm_m2": 15.9}, "structure": {"cell": {"a": 4.135, "b": 5.801, "c": 12.41}, "sites": [["Ti", "4g", 0, 0.2574, 0], ["Ti", "8l", 0, 0.2446, 0.3364], ["Fe", "2b", 0, 0.5, 0.5], ["Fe", "4i", 0, 0, 0.1648], ["Fe", "4j", 0.5, 0, 0.3275]], "relaxed_in": "r²SCAN", "starting_structure": "a calculated one from the Alexandria database"}, "ground_state": {"method": "r²SCAN", "program": "dft", "energy_above_hull_meV_per_atom": 109, "magnetic_order": "none"}, "notes_on_the_results": {"notes": ["The plasma frequency is 4.64 eV along a, 4.10 along b and 3.99 along c, with a root mean square of 4.25. On their own k-mesh, these sums have 0.38 states per eV and atom at the Fermi level.", "The resistivity times λ is 11.0 × 10⁻¹⁶ Ω m² along a, 15.8 along c and 15.9 along b, with a harmonic mean of 13.8."]}, "run_times": {"this_property": ["r²SCAN single point with band energies, 5 runs (11 atoms, 320 k-points): from 16 s (bands at 320 k-points) to 28 s (bands at 578 k-points) on 16 vCPUs, summing to 1.8 min.", "BoltzTraP2, band interpolation and Boltzmann transport, 3 runs (11 atoms, 7 bands): from 4 s (93 irreducible k-points) to 5 s (578 irreducible k-points) on 4 vCPUs (Intel Xeon), summing to 13 s.", "Together these used 29 vCPU-minutes."]}}